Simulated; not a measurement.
{"formula": "MgTiN2", "space_group": "I4_1/amd", "property": "refractive index and optical absorption", "method": {"name": "r²SCAN by independent particles, moved to HSE06's gap, without excitons, local fields, phonons or spin–orbit coupling", "program": "dft"}, "notes": ["Optical spectrum by independent particles, in the DFT code with r²SCAN, without excitons, local fields, phonons or spin–orbit coupling. Every transition is moved up by 0.63 eV, which makes the least direct gap 0.75 eV, as in HSE06. That is also its band gap."], "caution": "Some of these results are doubtful; see the notes after them.", "structure": {"origin_choice": 2, "cell": {"a": 4.238, "c": 8.628}, "sites": [["Mg", "4a", 0, 0.75, 0.125], ["Ti", "4b", 0, 0.25, 0.375], ["N", "8e", 0, 0.25, 0.1373]], "relaxed_in": "r²SCAN", "starting_structure": "a calculated one from the Alexandria database"}, "values": {"refractive_index_at_589_nm": null, "onset_of_direct_absorption_at_1_per_μm_eV": null}, "ground_state": {"method": "r²SCAN", "program": "dft", "energy_above_hull_meV_per_atom": 38, "magnetic_order": "none"}, "notes_on_the_results": {"notes": ["The unshifted direct gap is under 0.15 eV. The dipoles grow as one over that gap, and a shift doesn't shrink them, so the absorption near the edge can be far too high. So none of the figures in these notes is given as a value.", "The transition across r²SCAN's least direct gap, at Γ, is forbidden or nearly so: its Kane energy 2|p|²/m is under 0.01 eV. The first one at that point whose mean Kane energy is 1 eV or more lies 1.63 eV higher.", "Averaged over polarisations, absorption reaches 1 per μm (10⁴ cm⁻¹) at 2.37 eV, which is 1.62 eV above the band gap of 0.75 eV, and 10 per μm at 2.55 eV. At 589 nm (2.10 eV) it is 0.15 per μm. Direct absorption that is under 1 per μm, but can still matter in a thick piece, begins at the least direct gap of 0.75 eV.", "Some polarisation reaches 1 per μm at 2.37 eV, and at 2.50 eV all of them do, a spread of 0.13 eV. By axis, it is first reached at 2.37 eV across c and 2.50 eV along c.", "Up to 8 eV, the mean ε₂ has peaks of 15 at 3.0 eV and 13 at 4.2 eV.", "With the ions held, the mean permittivity is 9.74 in the static limit, for a long-wave index of 3.12 and a birefringence of 0.101. At 589 nm the mean refractive index is 3.65 (3.74 across c and 3.47 along c), with a birefringence of 0.266. That photon's energy lies above the direct gap, so the index there is the real part of a complex one, and can change fast with the wavelength. The mean index rises by 0.8453 from 656 to 486 nm, for an Abbe number of 3.1, which doesn't count, since the crystal absorbs at or near those wavelengths.", "Sunlight (AM1.5G) offers 57.6 mA/cm² above the band gap of 0.75 eV, of which a film 500 nm thick on a mirror, with no reflection at its front, absorbs 10.0. With only the radiative loss of a perfect absorber with that gap, the film's efficiency would be 3.9%.", "The shift exceeds the gap that it corrects, so the strength of the absorption near the edge is uncertain.", "The remaining notes are on the crystal's structure and ground state.", "The crystal lies 38 meV per atom above another structure of this formula, one from the Materials Project in space group R-3m.", "In r²SCAN, a gap as narrow as this crystal's is often half the real one, or less."], "on_the_method": {"known_error": "Our tests don't cover a spectrum that fails its checks."}}, "run_times": {"this_property": ["HSE06 single point (8 atoms, 245 k-points): 9 s on 16 vCPUs (AMD EPYC).", "HSE06 single point (8 atoms, 245 k-points): 17 s on 16 vCPUs (AMD EPYC).", "HSE06 single point with band energies (8 atoms, 245 k-points, bands at 3 k-points): 14 s on 16 vCPUs (AMD EPYC).", "r²SCAN single point with independent-particle optics, 2 runs (8 atoms, 400 k-points): 7 s (1 k-point for the optics, 20 empty bands) and 2.1 min (30 empty bands) on 4 vCPUs (AMD EPYC).", "Together these used 20 vCPU-minutes."]}}